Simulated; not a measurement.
{"step": "SiFN(CH3)2* → SiN(CH3)2* + F*", "face": "CoSi₂(110)", "about": "Part of a network of reactions for the thermal atomic layer deposition of CoSi2 on itself. The slab was cut from the crystal at rev-vdW-DF2's lattice (a = 5.349 Å), and is 7.6 Å thick, with its lowest 60% of atoms held and Co and Si outermost. In rev-vdW-DF2 its surface energy is 16% above that of the lowest face that was tried, (111), at chemical potentials midway between those of the film's equilibria with its two neighbouring solids. In rev-vdW-DF2's tests of this slab with Cl, CO and an adatom, a finer k-mesh than the energies' moved an energy of adsorption by up to 0.03 eV (1.8%), a wider cell (where the site was the same) by 0.02 eV (1.3%), and more held layers by 0.03 eV (1.8%), where the percentages are of those energies' mean size.", "method": "Plane-wave PAW DFT in our DFT code. rev-vdW-DF2 made the structures and vibrations, from starts that learned potentials proposed, and r²SCAN+rVV10, optB88-vdW and RPBE are single points on those structures. optB88-vdW is close kin to rev-vdW-DF2, so their agreement shows little, and RPBE has no dispersion, so it binds large fragments too weakly. A star marks what is adsorbed. Each fragment is alone in its cell on a clean face, where a film that grows is crowded and rough. Energies are electronic, with no zero-point energy unless they say so. The slab is Co30Si60, with its lowest 54 atoms held, in a cell of 1.21 nm² by 25 Å, with a dipole correction. Its k-mesh is 2×2 shifted for structures and 3×3 shifted for energies, which are extrapolated from a Gaussian smearing of 0.2 eV. Each energy had a search for lower electronic states. rev-vdW-DF2's also tested for a magnet, and the other methods have spin only where it found one. Wavenumbers are with the slab held still, so by the reduced mass the stretch of a bond to one of its atoms is too low, by up to about half where that atom is much the lighter. Reactants and products are each at their lowest found, and apart, from runs that aren't among those timed here. Atoms count as bonded within 1.22 times the sum of their covalent radii plus 0.1 Å, and hollows of different stacking aren't told apart.", "search": "The learned potential PET-MAD began 18 scans and 40 guesses with the bonds half made, and refined the lowest, which it also tried at 24 other places. Another learned potential climbed from 32 copies of the lowest tops. DFT tried 4 of the lowest paths, and a lower one may exist. Moves between sites and conformers are taken to be faster than the step. One calculator jumped between all these structures, which is the likely cause of any warning on its trajectory's energy.", "known_errors": ["Against 15 barriers of small molecules on Ru, Rh, Ir and NiAl, derived from measurements (three are those of functionals that match molecular beams, one of them RPBE), the mean absolute error was 0.41 eV (46% of the mean size) in rev-vdW-DF2, 0.50 (55%) in r²SCAN+rVV10, 0.35 (39%) in optB88-vdW and 0.16 (18%) in RPBE. On average rev-vdW-DF2 put the 7 from the gas 0.56 eV (77%) too low, the 5 splittings on the surface 0.29 eV (31%) too low and the 3 recombinations 0.28 eV (22%) too high. In rev-vdW-DF2, 29 differences between them of over 0.2 eV (0.87 on average) were 58% off, and 86% had the right sign. So rev-vdW-DF2 missed our pass mark (0.2 eV and 25%, with differences under 50% off and 85% right in sign). RPBE met it. Trends between faces are barely tested. No measured case had a halogen, a precursor or a large ligand, or was on Mo or a silicide.", "A random 162 steps were searched again on PET-MAD alone, about three times as hard and from another seed. In rev-vdW-DF2 its top was over 0.1 eV lower (about 14% of a typical barrier) in 24, and that much higher in 11. Only 10 of the lower ones were converged saddles that lead to the products, and those were at most 0.5 eV lower.", "As a test of the program alone, VASP made r²SCAN+rVV10 single points on the same structures for 1099 steps of smaller fragments without spin. Its barriers differed from our DFT code's by a mean 0.004 eV (0.6% of their mean size), and by at most 0.03."], "outcome": "The top is a saddle that was converged on DFT's forces, with a negative curvature along its mode. DFT relaxations from its two sides gave the structures before and after it. Those could stop at 0.05 eV/Å, so either may be a shelf and no true minimum.", "top_above_the_reactants_eV": {"rev-vdW-DF2": 0.76, "r²SCAN+rVV10": 0.78, "optB88-vdW": 0.82, "RPBE": 0.26, "range": "0.56 eV, 85% of their mean size (0.06 eV without RPBE)"}, "reaction_energy_eV": {"rev-vdW-DF2": -0.07, "r²SCAN+rVV10": -0.23, "optB88-vdW": 0.07, "RPBE": -0.62, "range": "0.69 eV, 279% of their mean size (0.30 eV without RPBE)", "signs": "differ"}, "rates": {"about": "By transition-state theory, at kT/h over the highest in free energy of the top and the two sides, with no tunnelling, diffusion or count of equivalent paths. Where two fragments meet, a constant is per site, and is to be multiplied by both coverages. The adsorbate's atoms vibrate harmonically on a rigid slab, with imaginary modes and those under 50 cm⁻¹ raised to that, which understates the entropy of what is loosely bound.", "°C": [200, 300, 400], "forward": {"rev-vdW-DF2_zero_point_change_to_the_top_eV": -0.07, "rev-vdW-DF2_prefactor_over_the_top_at_300_°C_per_s": "3.0e+14", "log10_rate_constant_per_s": {"rev-vdW-DF2": [7.0, 8.4, 9.4], "r²SCAN+rVV10": [6.8, 8.2, 9.2], "optB88-vdW": [6.4, 7.9, 8.9], "RPBE": [12.4, 12.8, 13.1], "range": [6.0, 4.9, 4.2], "range_without_RPBE": [0.6, 0.5, 0.5]}}, "backward": {"rev-vdW-DF2_zero_point_change_to_the_top_eV": -0.01, "rev-vdW-DF2_prefactor_over_the_top_at_300_°C_per_s": "2.0e+12", "log10_rate_constant_per_s": {"rev-vdW-DF2": [3.5, 5.0, 6.1], "r²SCAN+rVV10": [1.6, 3.5, 4.8], "optB88-vdW": [4.3, 5.7, 6.7], "RPBE": [3.0, 4.6, 5.8], "range": [2.7, 2.2, 1.9], "range_without_RPBE": [2.7, 2.2, 1.9]}}}, "in_rev-vdW-DF2": {"apart": {"SiFN(CH3)2*": "N to 1 Si; Si to 1 Co and 1 Si", "SiN(CH3)2*": "Si to 2 Co and 4 Si", "F*": "F to 1 Si"}, "along_the_path": {"before": {"eV_against_the_top_on_the_structures_mesh": -0.75, "parting_Si10–F11_Å": 1.62, "bonded": "Si to 1 Co and 1 Si"}, "top": {"eV_against_the_top_on_the_structures_mesh": 0.0, "parting_Si10–F11_Å": 1.93, "bonded": "Si to 1 Co and 3 Si; F to 1 Si"}, "after": {"eV_against_the_top_on_the_structures_mesh": -0.32, "parting_Si10–F11_Å": 2.96, "bonded": "Si to 1 Co and 3 Si; F to 1 Si"}}, "at_the_top": {"bonds_to_the_slab_Å": {"Si10–Co(s)": [2.34], "Si10–Si(s)": [2.49, 2.58, 2.88], "F11–Si(s)": [1.93]}, "own_bonds_Å": {"C1–N5": 1.46, "N5–C6": 1.46, "N5–Si10": 1.71, "Si10–F11": 1.93}, "bader_charge_e": -0.25, "bader_charges_e": {"C1": 0.35, "N5": -1.46, "C6": 0.35, "Si10": 1.35, "F11": -0.91}, "work_function_eV": {"clean": 5.09, "with_it": 4.43}, "d_band_centre_of_the_bonded_atoms_when_clean_eV": -1.17, "largest_move_of_a_slab_atom_Å": 0.31, "wavenumbers_cm-1": "122i 49 51 84 120 154 156 181 197 211 263 298 358 399 676 979 1053 1075 1122 1163 1277 1398 1419 1422 1430 1446 1469 2893 2898 2936 2944 2995 3013", "structure_Å": "C1 0.00 0.00 3.74; H2 0.80 0.18 3.01; H3 0.39 -0.67 4.53; H4 -0.26 0.97 4.21; N5 -1.16 -0.59 3.09; C6 -2.28 -0.86 3.97; H7 -2.01 -1.59 4.75; H8 -2.61 0.07 4.48; H9 -3.13 -1.26 3.41; Si10 -1.21 -0.88 1.41; F11 -1.85 -2.69 1.55; Co(s) 0.71 -0.49 0.11; Si(s) -3.25 0.04 0.13; Si(s) -0.96 1.07 -0.12; Si(s) 0.43 -2.69 -0.14; Si(s) -2.43 -3.56 -0.08"}}, "notes_on_the_results": {"doubts": ["SiFN(CH3)2* moves an atom of the slab by 1.32 Å, so it doesn't simply lie on the face as that was cut."]}, "run_times": ["a search for a fragment's poses with the learned potential PET-MAD (101 atoms): 797 s on 16 vCPUs (AMD EPYC).", "a search for a step's saddles with the learned potential PET-MAD (101 atoms): 1,355 s on 16 vCPUs (Intel Xeon).", "rev-vdW-DF2 search for a saddle and its ends in our DFT code, with the learned potential PET-MAD choosing the steps, 2 runs (101 atoms): 435 to 844 s each on 16 vCPUs (AMD EPYC).", "rev-vdW-DF2 relaxation of a slab in our DFT code (90 atoms): 25 s on 16 vCPUs (AMD EPYC).", "rev-vdW-DF2 single point on a slab in our DFT code, with a search for lower electronic states, 3 runs (90 to 101 atoms): 59 to 470 s each on 16 vCPUs (AMD EPYC, Intel Xeon).", "r²SCAN+rVV10 single point on a slab in our DFT code, with a search for lower electronic states, 2 runs (90 to 101 atoms): 132 to 169 s each on 16 vCPUs (AMD EPYC).", "optB88-vdW single point on a slab in our DFT code, with a search for lower electronic states, 2 runs (90 to 101 atoms): 59 to 154 s each on 16 vCPUs (AMD EPYC, Intel Xeon).", "RPBE single point on a slab in our DFT code, with a search for lower electronic states, 2 runs (90 to 101 atoms): 38 to 134 s each on 16 vCPUs (AMD EPYC, Intel Xeon).", "searches for saddles and their ends with a learned potential, and not DFT (101 atoms): 18 s on one shared H100.", "rev-vdW-DF2 force constants of an adsorbate by finite differences in our DFT code, 2 runs (101 atoms): 572 to 1,212 s each on 16 vCPUs (Intel Xeon)."]}